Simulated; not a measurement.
{"formula": "KRuH2Cl8", "space_group": "P-1", "property": "orbital make-up of the electronic states", "method": {"name": "r²SCAN+rVV10, with Löwdin's projections of the states", "program": "our DFT code", "known_error": "In our tests on 61 crystals, our DFT code and VASP agreed within 0.05 eV on a centre and 1 point on a share nine times in ten, but another choice of orbitals often changes a share by 10 to 60% of itself, and typically moves a centre by 0.1 eV, or by 0.3 for an early metal's d and 0.7 for a metal's p."}, "notes": ["Our DFT code projects the states on free atoms' orbitals, made orthogonal by Löwdin's method, and our own script averages over energy, so counts and shares are approximate.", "A shell's centre is the mean energy of the middle 80% of its filled states, over all its element's atoms, and its marks are the means around their 10% and 90% points. Its count includes its share of the bonds, so a formally empty shell has one too.", "Energies are from the valence-band top, and states are counted down to −12 eV, or −17 for K 3p and Cl 3p. A shell may have gaps between its marks, so its centre is a mean and needn't be a level. Weight in a distant band can pull a mark far out, and the centre too.", "The shares of the highest filled and the lowest empty state are means over any states that are degenerate with them. Those within 0.3 eV can differ, since a flatter band nearby can outweigh that state.", "The rest of the states lies in shells that aren't named, such as most elements' outer s, or in no orbital, as between the atoms. Most metals' empty p shells aren't projected on, so their neighbours' counts and shares take in part of that weight.", "The remaining notes are on the crystal's structure and ground state.", "Without a U, the gap in r²SCAN+rVV10 of a compound with moments on an open d shell can be several times too narrow.", "r²SCAN+rVV10 can choose the wrong magnetic order, or give one to a crystal that really has none."], "caution": "The crystal's structure or ground state is in some doubt; see the notes after the results.", "structure": {"cell": {"a": 6.037, "b": 7.418, "c": 6.217, "alpha": 85.5, "beta": 98.32, "gamma": 102.09}, "sites": [["K", "1a", 0, 0, 0], ["Ru", "1e", 0.5, 0.5, 0], ["H", "2i", 0.3712, 0.8028, 0.5934], ["Cl", "2i", 0.2042, 0.8936, 0.5502], ["Cl", "2i", 0.1452, 0.438, 0.8028], ["Cl", "2i", 0.4303, 0.7706, 0.1082], ["Cl", "2i", 0.3515, 0.3396, 0.301]], "relaxed_in": "r²SCAN+rVV10", "starting_structure": "a calculated one from the Alexandria database"}, "values": {"filled_shells": {"K 3p": {"electrons_per_atom": 6.0, "centre_eV": -11.66, "lower_mark_eV": -11.7, "upper_mark_eV": -11.6}, "Ru 4d": {"electrons_per_atom": 6.0, "centre_eV": -3.59, "lower_mark_eV": -4.6, "upper_mark_eV": -0.6}, "H 1s": {"electrons_per_atom": 0.4, "centre_eV": -5.11, "lower_mark_eV": -5.6, "upper_mark_eV": -4.3}, "Cl 3p": {"electrons_per_atom": 5.3, "centre_eV": -1.71, "lower_mark_eV": -4.4, "upper_mark_eV": -0.3}}, "shares_within_0.3_eV_of_the_valence_band_top_percent": {"Cl 3p": 94, "Ru 4d": 6, "the rest": 1}, "shares_within_0.3_eV_of_the_conduction_band_bottom_percent": {"Ru 4d": 59, "Cl 3p": 39, "the rest": 2}, "shares_of_the_highest_filled_state_percent": {"Cl 3p": 90, "Ru 4d": 9, "the rest": 1}, "shares_of_the_lowest_empty_state_percent": {"Ru 4d": 61, "Cl 3p": 37, "the rest": 2}}, "ground_state": {"method": "r²SCAN+rVV10", "program": "our DFT code", "energy_above_hull_meV_per_atom": 6, "magnetic_order": "antiferromagnetic"}, "notes_on_the_results": {"notes": ["The highest energy at which K 3p holds most of the states is −11.63 eV, and the next band begins 5.95 eV above that.", "The remaining notes are on the crystal's structure and ground state.", "The crystal's relaxation moved far from the starting structure.", "The crystal's strongest bonds, judged by their lengths, formed layers before its relaxation, and now form a three-dimensional network.", "The ground state leaves out spin–orbit coupling, which is strong on Ru, and can change or remove the moments, and with them the order and any gap."]}, "run_times": {"this_property": ["Our DFT code, r²SCAN+rVV10 single point with density of states (24 atoms, 48 k-points, 448-point k-mesh for the density of states, spin-polarised): 2.4 min on 16 vCPUs (Intel Xeon)."]}}